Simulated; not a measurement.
{"formula": "EuAg4Sb2", "space_group": "R-3m", "property": "magnetic ground state among collinear orders", "method": {"name": "r²SCAN", "program": "dft", "known_error": "On compounds whose moments are Eu's in our tests, it told rightly whether a magnet has a net moment or is an antiferromagnet in 40 of 65, gave a net moment to 25 of the 51 antiferromagnets, and gave moments to all 6 that have no magnetic order. Its competing phases and elements may have used one too. Put on one zero, their energies agreed within 0.13 meV per atom in nine of ten, but about one magnetic run in fifty ended in another state."}, "notes": ["The moments are spins alone, and a site's is that within a sphere whose radius is about 0.4 of its atom's shortest bond.", "The values with spin–orbit coupling rest on a further run, with no atom moved and the spins started along c. All the others leave it out.", "The polarisation is averaged over about 0.1 eV.", "Eu's filled 4f levels lie too high, and can add states of one spin at the Fermi level, so the polarisation may be far too large.", "r²SCAN puts Eu's filled 4f levels too high, which narrows the gap of a compound of divalent Eu or closes it, and its volume can be 5% too small.", "r²SCAN can choose the wrong magnetic order in a metal."], "caution": "Some of these results are doubtful; see the notes after them.", "structure": {"cell": {"a": 4.72, "c": 24.763}, "sites": [["Eu", "3a", 0, 0, 0], ["Ag", "6c", 0, 0, 0.1439], ["Ag", "6c", 0, 0, 0.435], ["Sb", "6c", 0, 0, 0.2585]], "relaxed_in": "r²SCAN", "starting_structure": "a measured one from the Crystallography Open Database"}, "values": {"magnetic_order": "ferromagnetic", "kind_of_order_is_decided_in_this_method": true, "net_moment_μB_per_formula_unit": 6.94, "magnetisation_T": 0.51, "site_moments_μB": {"Eu": 6.86}, "spin_polarisation_at_fermi_level_percent": 45, "with_spin_orbit": {"sizes_of_spin_moments_μB": {"Eu": 6.81}, "net_spin_moment_μB_per_formula_unit": 6.94}, "without_it_on_the_same_k_points": {"sizes_of_spin_moments_μB": {"Eu": 6.86}, "net_spin_moment_μB_per_formula_unit": 7.0}, "list_of_orders": [{"order": "parallel spins", "energy_meV_per_magnetic_atom": 0}, {"order": "spins opposed in 2/3 of the Eu–Eu pairs at 4.72 Å and 2/3 at 8.69 Å", "energy_meV_per_magnetic_atom": 6.0}, {"order": "spins opposed in none of the Eu–Eu pairs at 4.72 Å and all at 8.69 Å", "energy_meV_per_magnetic_atom": 6.9}, {"order": "spins opposed in 2/3 of the Eu–Eu pairs at 4.72 Å and 1/3 at 8.69 Å", "energy_meV_per_magnetic_atom": 7.0}]}, "measured": ["The measured magnetic order is antiferromagnetic, at 2 K, by magnetisation and heat capacity, on a single crystal (Malick et al., arXiv:2406.18252, 2024).", "A real order can be non-collinear, or repeat over a longer distance than any of the few arrangements that are calculated.", "Measured: saturation moment per atom 0.9857 μB (trigonal CaCu4P2-type, single crystal, in a saturating field, 2 K, VSM magnetisation)."], "ground_state": {"method": "r²SCAN", "program": "dft", "energy_above_hull_meV_per_atom": 4}, "notes_on_the_results": {"notes": ["By their coarse meshes of k-points, the list's energies can be several meV off.", "This is the lowest state found from four collinear starts. The list's distances and energies, per Eu, are from rougher runs with fewer k-points, on the structure relaxed from parallel spins. With the full k-points, and relaxed only where that promised a gain, the best other state lies 6.6 meV per Eu higher.", "Spin–orbit coupling takes the ground state's density of states at the Fermi level from 0.24 to 0.29 per eV per atom."]}}